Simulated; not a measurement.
{"formula": "C19H13ClN2", "space_group": "P-1", "property": "relaxed structure and formation energy", "method": {"name": "r²SCAN+rVV10", "program": "dft", "known_error": "On molecular and organic crystals with hydrogen in our tests, none with a Hubbard U, it put 14 formation energies 0.1 eV per atom below their measured enthalpies, and made volumes 5% too small, on average. Its competing phases and elements may have used any of our builds. Put on one zero, their energies agreed within 0.13 meV per atom in nine of ten, but about one magnetic run in fifty ended in another state."}, "notes": ["The hull is built from a list of measured and predicted phases of these elements, in the same method. Most of those were relaxed by a learned potential and then loosely by DFT, which in a few left the potential's cell as it was.", "The formation energy leaves out zero-point energy, which matters with so much hydrogen.", "The cohesive energy is relative to free atoms, and not to free molecules.", "An organic compound can lie far above the hull and still keep, since its bonds change only over high barriers.", "The groups are judged by their atoms' distances, and leave out bonds to metals.", "A label such as C1 counts that element's sites, in the structure's order.", "The formation energy is relative to graphite, H₂ molecules, N₂ molecules and Cl₂ molecules.", "Our list of phases has no other structure of this formula, so none was compared.", "In a crystal of molecules, the gap in r²SCAN+rVV10 was typically 35 to 45% narrower than by G₀W₀ in our tests."], "structure": {"cell": {"a": 3.886, "b": 11.511, "c": 15.571, "alpha": 91, "beta": 95.22, "gamma": 96.51}, "sites": [["C", "2i", 0.0179, 0.3697, 0.3666], ["C", "2i", 0.0178, 0.6088, 0.7887], ["C", "2i", 0.0478, 0.8414, 0.2112], ["C", "2i", 0.0654, 0.8328, 0.5768], ["C", "2i", 0.0752, 0.7033, 0.5578], ["C", "2i", 0.0748, 0.8472, 0.0332], ["C", "2i", 0.0941, 0.6751, 0.7171], ["C", "2i", 0.1075, 0.2466, 0.9296], ["C", "2i", 0.1244, 0.2497, 0.841], ["C", "2i", 0.1671, 0.5014, 0.2225], ["C", "2i", 0.2, 0.481, 0.3766], ["C", "2i", 0.2357, 0.937, 0.1757], ["C", "2i", 0.243, 0.9383, 0.0861], ["C", "2i", 0.2747, 0.5471, 0.3052], ["C", "2i", 0.2768, 0.792, 0.7271], ["C", "2i", 0.4284, 0.0325, 0.2287], ["C", "2i", 0.4381, 0.9728, 0.6846], ["C", "2i", 0.4376, 0.0683, 0.6305], ["C", "2i", 0.4675, 0.8532, 0.797], ["H", "2i", 0.0304, 0.8377, 0.2801], ["H", "2i", 0.0871, 0.8485, 0.964], ["H", "2i", 0.0994, 0.6444, 0.8532], ["H", "2i", 0.0982, 0.3227, 0.5001], ["H", "2i", 0.1795, 0.8852, 0.5267], ["H", "2i", 0.2014, 0.1473, 0.4201], ["H", "2i", 0.2275, 0.5511, 0.1661], ["H", "2i", 0.2699, 0.323, 0.813], ["H", "2i", 0.3386, 0.6904, 0.5427], ["H", "2i", 0.2852, 0.5162, 0.4411], ["H", "2i", 0.3892, 1.011, 0.0577], ["H", "2i", 0.418, 0.6336, 0.3148], ["H", "2i", 0.4639, 0.1837, 0.1414], ["N", "2i", 0.2645, 0.8648, 0.6593], ["N", "2i", 0.4356, 0.1499, 0.5875], ["Cl", "2i", 0.319, 0.3619, 0.9945]], "relaxed_in": "r²SCAN+rVV10", "before_relaxation": {"source": "a measured one from the Crystallography Open Database", "space_group": "P-1", "cell": {"a": 4.08, "b": 11.717, "c": 15.719, "alpha": 92.24, "beta": 94.92, "gamma": 98.11}, "sites": [["C", "2i", 0.0233, 0.3673, 0.3679], ["C", "2i", 0.0247, 0.6105, 0.7847], ["C", "2i", 0.0479, 0.8449, 0.2105], ["C", "2i", 0.0548, 0.8318, 0.5793], ["C", "2i", 0.0585, 0.705, 0.558], ["C", "2i", 0.07, 0.8473, 0.0353], ["C", "2i", 0.0921, 0.6765, 0.7151], ["C", "2i", 0.1117, 0.2431, 0.9292], ["C", "2i", 0.1255, 0.2452, 0.8419], ["C", "2i", 0.1526, 0.4988, 0.2266], ["C", "2i", 0.2016, 0.4779, 0.3783], ["C", "2i", 0.2372, 0.9373, 0.1768], ["C", "2i", 0.2429, 0.9366, 0.0882], ["C", "2i", 0.2645, 0.5427, 0.3083], ["C", "2i", 0.2738, 0.7935, 0.726], ["C", "2i", 0.4325, 0.0327, 0.23], ["C", "2i", 0.4338, 0.9715, 0.6855], ["C", "2i", 0.4379, 0.0652, 0.6312], ["C", "2i", 0.4646, 0.8546, 0.7941], ["H", "2i", 0.0377, 0.8434, 0.2693], ["H", "2i", 0.0768, 0.8484, 0.9763], ["H", "2i", 0.1003, 0.6406, 0.8396], ["H", "2i", 0.1019, 0.3204, 0.4906], ["H", "2i", 0.1427, 0.8774, 0.534], ["H", "2i", 0.1714, 0.1541, 0.4155], ["H", "2i", 0.1966, 0.5425, 0.1797], ["H", "2i", 0.2506, 0.3066, 0.8184], ["H", "2i", 0.2768, 0.6941, 0.542], ["H", "2i", 0.2794, 0.5087, 0.4329], ["H", "2i", 0.3663, 0.9979, 0.064], ["H", "2i", 0.3834, 0.6167, 0.3163], ["H", "2i", 0.4836, 0.1741, 0.1529], ["N", "2i", 0.2586, 0.8646, 0.6599], ["N", "2i", 0.4397, 0.1422, 0.5878], ["Cl", "2i", 0.3275, 0.357, 0.9945]]}}, "values": {"formation_energy_eV_per_atom": 0.017, "energy_above_hull_meV_per_atom": 235, "cohesive_energy_eV_per_atom": 5.35, "band_gap_eV": 2.72, "gap_is_direct": true, "least_direct_gap_eV": 2.72, "density_g_per_cm3": 1.47, "volume_Å3_per_atom": 9.84, "magnetic_order": "none", "covalent_groups_of_non_metals_per_formula_unit": {"C19H13ClN2": 1}, "dimensions_of_bonding": 0, "is_polar": false, "nearest_neighbours_Å": {"C–H": 1.08, "C–N": 1.16, "C–C": 1.39, "C–Cl": 1.74}, "neighbours": {"C1, C7, C12 and C16": "3 C at 1.39 to 1.50 Å", "C2, C3, C6, C9, C10, C11, C13, C14 and C19": "1 H at 1.08 to 1.09 Å and 2 C at 1.39 to 1.41 Å (C–C–C 108 to 122°)", "C4": "2 H at 1.09 Å (108° apart), 1 N at 1.46 Å and 1 C at 1.52 Å (N–C–C 109°)", "C5": "2 H at 1.09 and 1.10 Å (107° apart) and 2 C at 1.50 and 1.52 Å (C–C–C 112°)", "C8": "2 C at 1.39 Å (121° apart) and 1 Cl at 1.74 Å", "C15 and C17": "1 N at 1.36 to 1.38 Å and 2 C at 1.39 to 1.45 Å", "C18": "1 N at 1.16 Å and 1 C at 1.40 Å (N–C–C 178°)", "H1, H2, H3, H4, H5, H6, H7, H8, H9, H10, H11, H12 and H13": "1 C at 1.08 to 1.10 Å", "N1": "3 C (1 at 1.36, 1 at 1.38 and 1 at 1.46 Å)", "N2": "1 C at 1.16 Å", "Cl": "1 C at 1.74 Å"}, "lowest_mixture_of_other_formulas": [{"formula": "C", "share_of_atoms": 0.5}, {"formula": "CH4", "space_group": "I-43m", "share_of_atoms": 0.214, "formation_energy_eV_per_atom": -0.258, "structure_is_from": "the Materials Project"}, {"formula": "NH4Cl", "space_group": "P-43m", "share_of_atoms": 0.171, "formation_energy_eV_per_atom": -0.706, "structure_is_from": "the Materials Project"}, {"formula": "NH3", "space_group": "P2_13", "share_of_atoms": 0.114, "formation_energy_eV_per_atom": -0.365, "structure_is_from": "the Materials Project"}], "energy_above_that_mixture_meV_per_atom": 235}, "measured": ["Measured at 294 K: a = 4.080 Å, b = 11.717 Å, c = 15.719 Å, α = 92.24°, β = 94.92° and γ = 98.11° (Mou et al., Organic letters, 2016; COD 1555662). The relaxed volume is 6.9% smaller. In the measured cell, the relaxed fractional coordinates put every atom but H within 0.10 Å of its measured place, and every H within 0.28 Å. A measured place of H is often rough, above all where it was found with X-rays, which hardly see H and put it too near the atom that it is bonded to."], "notes_on_the_results": {"notes": ["DFT reaches this structure both by itself and after a learned potential has taken the relaxation's first steps. No distortion of lower symmetry was looked for, except any that an order of spins or orbitals brings, so the crystal may be unstable against one.", "Its volume ends 7% smaller than in the measured structure from which it began. The calculation leaves out thermal and zero-point expansion.", "The strongest bonds, judged by their lengths, form separate C₁₉H₁₃N₂Cl groups, and the shortest contact between those is H–H at 2.09 Å. Between atoms other than H it is C–N at 3.09 Å.", "No moments survive from a start with parallel spins.", "The band gap is direct, at the zone-boundary point k = (0.5, 0, 0). Here k is in the reciprocal axes of the conventional cell."]}, "run_times": {"relaxation_and_ground_state": ["The learned potential PET-MAD, first guess at the structure, which DFT may not use (70 atoms): 69 s on 4 vCPUs (AMD EPYC).", "r²SCAN+rVV10 single point, 2 runs (70 atoms, spin-polarised): 12 s (16 k-points) and 22 s (12 k-points) on 16 vCPUs.", "r²SCAN+rVV10 relaxation, 4 runs (70 atoms): from 7 s (16 k-points, 2 steps) to 24 s (12 k-points, 12 steps) on 16 vCPUs (AMD EPYC), summing to 67 s.", "r²SCAN+rVV10 single point with band energies, 2 runs (70 atoms, 16 k-points): 7 s (bands at 8 k-points) and 19 s (bands at 70 k-points) on 16 vCPUs (AMD EPYC).", "Together these used 38 vCPU-minutes."]}}